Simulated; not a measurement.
{"step": "CH2NCH2* → CH2NCH* + H*", "face": "tetragonal MoSi₂(112)", "about": "Part of a network of reactions for the thermal atomic layer deposition of MoSi2 on itself. The slab was cut from the crystal at rev-vdW-DF2's lattice (a = 3.215, c = 7.867 Å), and is 8.3 Å thick, with its lowest 57% of atoms held and Si outermost. In rev-vdW-DF2 it had the lowest surface energy of 19 endings of 9 low-index faces that aren't polar, each in its smallest cell, at chemical potentials midway between those of the film's equilibria with its two neighbouring solids. In rev-vdW-DF2's tests of this slab with Cl, CO and an adatom, a finer k-mesh than the energies' moved an energy of adsorption by up to 0.02 eV (1.8%), a wider cell (where the site was the same) by 0.03 eV (2.3%), and more held layers by 0.09 eV (7.4%), where the percentages are of those energies' mean size. Its outer atoms shift off their symmetric places, in patterns that lie within 0.02 eV a cell of one another. The film is taken to be this form of the crystal, though it may grow in another, or be amorphous.", "method": "Plane-wave PAW DFT in our DFT code. rev-vdW-DF2 made the structures and vibrations, from starts that learned potentials proposed, and r²SCAN+rVV10, optB88-vdW and RPBE are single points on those structures. optB88-vdW is close kin to rev-vdW-DF2, so their agreement shows little, and RPBE has no dispersion, so it binds large fragments too weakly. A star marks what is adsorbed. Each fragment is alone in its cell on a clean face, where a film that grows is crowded and rough. Energies are electronic, with no zero-point energy unless they say so. The slab is Mo24Si60, with its lowest 48 atoms held, in a cell of 1.24 nm² by 25 Å, with a dipole correction. Its k-mesh is 2×2 shifted for structures and 3×3 for energies, which are extrapolated from a Gaussian smearing of 0.2 eV. Each energy had a search for lower electronic states. rev-vdW-DF2's also tested for a magnet, and the other methods have spin only where it found one. Wavenumbers are with the slab held still, so by the reduced mass the stretch of a bond to one of its atoms is too low, by up to about half where that atom is much the lighter. Reactants and products are each at their lowest found, and apart, from runs that aren't among those timed here. Atoms count as bonded within 1.22 times the sum of their covalent radii plus 0.1 Å, and hollows of different stacking aren't told apart.", "search": "The learned potential PET-MAD began 18 scans and 40 guesses with the bonds half made, and refined the lowest, which it also tried at 24 other places. Another learned potential climbed from 32 copies of the lowest tops. DFT tried 2 of the lowest paths, and a lower one may exist. Moves between sites and conformers are taken to be faster than the step. One calculator jumped between all these structures, which is the likely cause of any warning on its trajectory's energy.", "known_errors": ["Against 15 barriers of small molecules on Ru, Rh, Ir and NiAl, derived from measurements (three are those of functionals that match molecular beams, one of them RPBE), the mean absolute error was 0.41 eV (46% of the mean size) in rev-vdW-DF2, 0.50 (55%) in r²SCAN+rVV10, 0.35 (39%) in optB88-vdW and 0.16 (18%) in RPBE. On average rev-vdW-DF2 put the 7 from the gas 0.56 eV (77%) too low, the 5 splittings on the surface 0.29 eV (31%) too low and the 3 recombinations 0.28 eV (22%) too high. In rev-vdW-DF2, 29 differences between them of over 0.2 eV (0.87 on average) were 58% off, and 86% had the right sign. So rev-vdW-DF2 missed our pass mark (0.2 eV and 25%, with differences under 50% off and 85% right in sign). RPBE met it. Trends between faces are barely tested. No measured case had a halogen, a precursor or a large ligand, or was on Mo or a silicide.", "A random 162 steps were searched again on PET-MAD alone, about three times as hard and from another seed. In rev-vdW-DF2 its top was over 0.1 eV lower (about 14% of a typical barrier) in 24, and that much higher in 11. Only 10 of the lower ones were converged saddles that lead to the products, and those were at most 0.5 eV lower.", "As a test of the program alone, VASP made r²SCAN+rVV10 single points on the same structures for 1099 steps of smaller fragments without spin. Its barriers differed from our DFT code's by a mean 0.004 eV (0.6% of their mean size), and by at most 0.03."], "outcome": "The top is a saddle that was converged on DFT's forces, with a negative curvature along its mode. DFT relaxations from its two sides gave the structures before and after it. Those could stop at 0.05 eV/Å, so either may be a shelf and no true minimum.", "top_above_the_reactants_eV": {"rev-vdW-DF2": 1.14, "r²SCAN+rVV10": 1.2, "optB88-vdW": 1.2, "RPBE": 1.28, "range": "0.14 eV, 12% of their mean size (0.06 eV without RPBE)"}, "reaction_energy_eV": {"rev-vdW-DF2": 0.3, "r²SCAN+rVV10": 0.27, "optB88-vdW": 0.28, "RPBE": 0.31, "range": "0.04 eV, 14% of their mean size (0.03 eV without RPBE)", "signs": "agree"}, "rates": {"about": "By transition-state theory, at kT/h over the highest in free energy of the top and the two sides, with no tunnelling, diffusion or count of equivalent paths. Where two fragments meet, a constant is per site, and is to be multiplied by both coverages. The adsorbate's atoms vibrate harmonically on a rigid slab, with imaginary modes and those under 50 cm⁻¹ raised to that, which understates the entropy of what is loosely bound.", "°C": [200, 300, 400], "forward": {"rev-vdW-DF2_zero_point_change_to_the_top_eV": -0.18, "rev-vdW-DF2_prefactor_over_the_top_at_300_°C_per_s": "6.4e+12", "log10_rate_constant_per_s": {"rev-vdW-DF2": [2.5, 4.3, 5.7], "r²SCAN+rVV10": [1.8, 3.8, 5.2], "optB88-vdW": [1.8, 3.8, 5.2], "RPBE": [1.0, 3.1, 4.6], "range": [1.5, 1.2, 1.1], "range_without_RPBE": [0.7, 0.5, 0.5]}}, "backward": {"rev-vdW-DF2_zero_point_change_to_the_top_eV": -0.07, "rev-vdW-DF2_prefactor_over_the_top_at_300_°C_per_s": "6.3e+12", "log10_rate_constant_per_s": {"rev-vdW-DF2": [4.6, 6.0, 7.1], "r²SCAN+rVV10": [3.6, 5.2, 6.4], "optB88-vdW": [3.7, 5.3, 6.5], "RPBE": [3.2, 4.9, 6.1], "range": [1.4, 1.1, 1.0], "range_without_RPBE": [1.0, 0.8, 0.7]}}}, "in_rev-vdW-DF2": {"apart": {"CH2NCH2*": "C to 1 Si (×2); N to 1 Si", "CH2NCH*": "C to 1 Si (×2); N to 1 Si", "H*": "H to 1 Si"}, "along_the_path": {"before": {"eV_against_the_top_on_the_structures_mesh": -1.15, "parting_C5–H6_Å": 1.1, "bonded": "C to 1 Si (×2); N to 1 Si"}, "top": {"eV_against_the_top_on_the_structures_mesh": 0.0, "parting_C5–H6_Å": 1.62, "bonded": "C to 1 Si (×2); N to 1 Si; H to 1 Mo"}, "after": {"eV_against_the_top_on_the_structures_mesh": -0.21, "parting_C5–H6_Å": 2.46, "bonded": "C to 1 Si (×2); N to 1 Si; H to 1 Mo"}}, "at_the_top": {"bonds_to_the_slab_Å": {"C1–Si(s)": [1.97], "N4–Si(s)": [1.84], "C5–Si(s)": [1.92], "H6–Mo(s)": [1.91]}, "own_bonds_Å": {"C1–H2": 1.1, "C1–H3": 1.1, "C1–N4": 1.48, "N4–C5": 1.35, "C5–H7": 1.1}, "bader_charge_e": -1.86, "bader_charges_e": {"C1": -0.28, "H2": 0.03, "H3": 0.03, "N4": -1.4, "C5": -0.13, "H6": -0.18, "H7": 0.07}, "work_function_eV": {"clean": 4.58, "with_it": 4.07}, "d_band_centre_of_the_bonded_atoms_when_clean_eV": -0.28, "largest_move_of_a_slab_atom_Å": 0.55, "wavenumbers_cm-1": "724i 175 243 329 362 420 527 647 686 714 746 909 1114 1117 1144 1222 1341 1394 2932 3006 3013", "structure_Å": "C1 0.00 0.00 1.66; H2 -0.40 -0.73 2.38; H3 0.68 0.70 2.16; N4 -1.12 0.73 1.02; C5 -1.52 1.98 1.31; H6 -0.62 3.05 0.48; H7 -1.22 2.43 2.27; Si(s) 0.87 -0.85 0.11; Si(s) -1.92 -0.13 -0.39; Si(s) -2.78 2.67 0.04; Mo(s) -0.90 4.04 -1.12"}}, "run_times": ["a search for a fragment's poses with the learned potential PET-MAD (91 atoms): 642 s on 16 vCPUs (AMD EPYC).", "a search for a step's saddles with the learned potential PET-MAD (91 atoms): 987 s on 16 vCPUs (AMD EPYC).", "rev-vdW-DF2 search for a saddle and its ends in our DFT code, with the learned potential PET-MAD choosing the steps (91 atoms): 724 s on 16 vCPUs (AMD EPYC).", "rev-vdW-DF2 relaxation of a slab in our DFT code (84 atoms): 23 s on 16 vCPUs (AMD EPYC).", "rev-vdW-DF2 single point on a slab in our DFT code, with a search for lower electronic states, 3 runs (84 to 91 atoms): 16 to 282 s each on 16 vCPUs (AMD EPYC).", "r²SCAN+rVV10 single point on a slab in our DFT code, with a search for lower electronic states, 2 runs (84 to 91 atoms): 92 to 157 s each on 16 vCPUs (AMD EPYC).", "optB88-vdW single point on a slab in our DFT code, with a search for lower electronic states, 2 runs (84 to 91 atoms): 29 to 64 s each on 16 vCPUs (AMD EPYC).", "RPBE single point on a slab in our DFT code, with a search for lower electronic states, 2 runs (84 to 91 atoms): 41 to 56 s each on 16 vCPUs (AMD EPYC).", "searches for saddles and their ends with a learned potential, and not DFT (91 atoms): 22 s on one shared H100.", "rev-vdW-DF2 force constants of an adsorbate by finite differences in our DFT code, 2 runs (91 atoms): 315 to 420 s each on 16 vCPUs (AMD EPYC)."]}